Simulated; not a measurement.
{"formula": "Ca2ZnWO6", "space_group": "C2/m", "property": "phonon spectrum", "method": {"name": "harmonic phonons by finite displacements in r²SCAN", "program": "Our DFT code for the forces and phonopy 4.13 for the interpolation, with our own scripts for the force constants and sums", "known_error": "In our tests of r²SCAN, 11 of 136 crystals with a measured structure had an imaginary mode, and in 7 crystals whose lowest mode was at 20i to 73i cm⁻¹, VASP's lay within 9 cm⁻¹ of it."}, "notes": ["The force constants are from frozen waves at 6 distinct wavevectors, on a superlattice that is at least 10 Å across.", "The LO–TO splitting is from Born charges and ε∞ found by perturbation theory in our DFT code with r²SCAN.", "The zone's boundary is listed only where a wave doubles the cell.", "The dispersion's lines are in the reciprocal axes of the conventional cell, and run from Γ up to the wave that doubles the primitive cell. A point with * is interpolated, which is least sure for the lowest branches, and can make a real mode imaginary. At ζ = 0 the longitudinal modes have their shift for that direction.", "A negative frequency is an imaginary one.", "Wavevectors q are in the reciprocal axes of the conventional cell.", "The values leave out spin–orbit coupling.", "The remaining notes are on the crystal's structure and ground state.", "In a wide-gap oxide of Ti, V, Nb, Ta, Mo or W, the gap in r²SCAN is typically 0 to 15% below the measured edge of absorption, by our tests.", "With spin–orbit coupling a gap in r²SCAN is usually too narrow, so it needn't be nearer the real one than the gap without."], "caution": "Some of these results are doubtful; see the notes after them.", "structure": {"cell": {"a": 9.498, "b": 5.493, "c": 5.497, "beta": 125.02}, "sites": [["Ca", "4i", 0.2499, 0, 0.7313], ["Zn", "2a", 0, 0, 0], ["W", "2d", 0, 0.5, 0.5], ["O", "4i", 0.2648, 0, 0.1642], ["O", "8j", 0.0551, 0.2567, 0.3168]], "relaxed_in": "r²SCAN", "starting_structure": "a calculated one from the Alexandria database"}, "values": {"has_imaginary_modes": true, "most_imaginary_frequency_cm-1": -125, "most_imaginary_at": "q = (1, 0, 0)", "highest_frequency_cm-1": 841, "optical_frequencies_at_gamma_cm-1": [66, 96, 118, 141, 185, 185, 200, 202, 207, 226, 234, 238, 271, 287, 302, 309, 324, 364, 437, 459, 476, 580, 583, 586, 596, 641, 840], "frequencies_at_zone_boundary_cm-1": {"q = (1, 0, 0)": [-125, 69, 81, 112, 117, 134, 162, 167, 176, 179, 187, 210, 220, 243, 256, 311, 323, 333, 378, 382, 401, 440, 452, 498, 579, 599, 607, 656, 728, 829], "q = (0, 0, 1/2)": [-27, 80, 84, 103, 122, 123, 144, 162, 187, 193, 198, 207, 229, 240, 243, 252, 304, 328, 332, 361, 412, 435, 461, 514, 522, 573, 632, 642, 767, 833], "q = (1, 0, 1/2)": [-8, 58, 87, 106, 119, 121, 122, 142, 200, 205, 213, 217, 220, 234, 245, 302, 306, 323, 328, 354, 412, 455, 476, 497, 530, 548, 631, 636, 774, 834], "q = (1/2, 1/2, 0)": [42, 72, 78, 114, 117, 162, 177, 182, 185, 199, 210, 227, 234, 245, 258, 300, 302, 313, 351, 368, 416, 432, 453, 480, 534, 554, 625, 659, 770, 827], "q = (1/2, 1/2, 1/2)": [71, 80, 110, 120, 128, 139, 146, 160, 176, 185, 199, 204, 224, 254, 271, 290, 299, 326, 382, 401, 405, 420, 456, 483, 590, 596, 610, 633, 749, 818]}, "dispersion_cm-1": {"(ζ, 0, 0)": {"ζ = 0": [0, 0, 0, 66, 96, 118, 165, 185, 199, 202, 207, 226, 229, 238, 241, 271, 287, 309, 321, 364, 437, 445, 459, 476, 580, 583, 596, 635, 749, 840], "ζ = 1/2*": [-102, 55, 84, 107, 117, 151, 155, 170, 175, 179, 200, 201, 223, 246, 254, 297, 304, 329, 331, 370, 420, 449, 463, 483, 580, 584, 597, 637, 751, 838], "ζ = 1": [-125, 69, 81, 112, 117, 134, 162, 167, 176, 179, 187, 210, 220, 243, 256, 311, 323, 333, 378, 382, 401, 440, 452, 498, 579, 599, 607, 656, 728, 829]}, "(0, ζ, 0)": {"ζ = 0": [0, 0, 0, 96, 118, 132, 141, 185, 200, 202, 207, 211, 226, 234, 246, 273, 302, 309, 324, 364, 422, 437, 459, 476, 580, 583, 586, 641, 757, 840], "ζ = 1/2*": [53, 80, 111, 114, 119, 143, 161, 163, 181, 202, 207, 237, 239, 252, 279, 298, 306, 323, 336, 363, 403, 444, 449, 481, 549, 579, 590, 664, 764, 824], "ζ = 1": [-125, 69, 81, 112, 117, 134, 162, 167, 176, 179, 187, 210, 220, 243, 256, 311, 323, 333, 378, 382, 401, 440, 452, 498, 579, 599, 607, 656, 728, 829]}, "(0, 0, ζ)": {"ζ = 0": [0, 0, 0, 66, 96, 118, 153, 185, 186, 202, 207, 209, 226, 238, 243, 271, 287, 305, 309, 356, 437, 459, 470, 476, 580, 583, 596, 624, 764, 840], "ζ = 1/4*": [-41, 51, 78, 105, 110, 141, 145, 158, 176, 182, 200, 205, 215, 241, 265, 266, 298, 309, 313, 366, 427, 442, 464, 501, 546, 575, 619, 636, 764, 839], "ζ = 7/24*": [-43, 59, 85, 106, 120, 137, 150, 150, 175, 181, 199, 205, 220, 240, 262, 263, 299, 315, 316, 366, 423, 439, 463, 505, 540, 574, 623, 638, 764, 838], "ζ = 1/2": [-27, 80, 84, 103, 122, 123, 144, 162, 187, 193, 198, 207, 229, 240, 243, 252, 304, 328, 332, 361, 412, 435, 461, 514, 522, 573, 632, 642, 767, 833]}}, "density_of_states": {"bin_width_cm-1": 50, "percent_of_modes": [1, 8, 11, 12, 13, 7, 9, 6, 6, 7, 2, 5, 6, 1, 0, 3, 3], "percent_imaginary": 1.1}, "mean_frequency_cm-1": null, "zero_point_energy_meV_per_atom": null, "vibrational_entropy_J_per_K_mol_atoms": null, "isochoric_heat_capacity_J_per_K_mol_atoms": null}, "ground_state": {"method": "r²SCAN", "program": "our DFT code", "energy_above_hull_meV_per_atom": 40, "magnetic_order": "none"}, "notes_on_the_results": {"notes": ["There are imaginary modes at 3 of the 6 wavevectors that were calculated. The lowest calculated mode is 125i cm⁻¹ at the zone-boundary point q = (1, 0, 0). It has 60% of its kinetic energy on O and 40% on Ca. O moves furthest. So the crystal would distort at 0 K, unless zero-point motion prevents it. Heat can make such a structure stable, which harmonic phonons can't show.", "The optical frequencies at Γ are without the shift of the longitudinal modes, which takes none above the highest.", "The sums over the modes don't count as values, since they need every mode to be real. With every imaginary mode, which is 1.1% of all, taken as a real one of the same size, the sums over the zone give a mean frequency of 328 cm⁻¹, a zero-point energy of 61.0 meV per atom, and at 298 K an entropy of 22.1 and a heat capacity of 19.7 J/(K·mol of atoms). The lowest gap in the spectrum runs from 514 to 521 cm⁻¹."]}, "run_times": {"this_property": ["Our DFT code, r²SCAN single point, 85 runs: from 11 s (10 atoms, 128 k-points) to 28 s (20 atoms, 64 k-points) on 4 vCPUs (AMD EPYC), summing to 31 min.", "Our DFT code, r²SCAN DFPT permittivity and Born charges with their ground state (10 atoms, 72 k-points, further k-points of its own for the field's response): 14 s on 16 vCPUs (AMD EPYC).", "phonopy, phonon spectrum and thermal properties from given force constants (10 atoms): 3 s on 4 vCPUs (AMD EPYC).", "phonopy, phonon density of states from given force constants (10 atoms): 2 s on 4 vCPUs (AMD EPYC).", "phonopy, phonon dispersion from given force constants (10 atoms): 1 s on 4 vCPUs (AMD EPYC).", "Together these used 2.1 vCPU-hours."]}}